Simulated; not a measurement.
{"formula": "Ac2MgSnS6", "space_group": "P2_1/c", "property": "Bader charges", "method": {"name": "r²SCAN, with Bader's analysis of the density", "program": "our DFT code", "known_error": "In our tests on over 100 crystals, our DFT code's and VASP's mean charges of an element differed by 0.01 e in the median, and by about 0.3 e at most, in perchlorates, where our DFT code's match a calculation with all the electrons."}, "notes": ["A Bader charge is not an oxidation state: in a salt it's usually smaller, and in an alloy it also counts how the atoms share the space.", "Our own script averages the atoms' charges, and gives any maximum of the density on a bond between two like atoms of a non-metal or metalloid to those atoms.", "The values leave out spin–orbit coupling.", "The remaining notes are on the crystal's structure and ground state.", "The gap in r²SCAN is typically 20 to 30% too narrow, by our tests."], "values": {"mean_charges_e": {"Mg": 1.7, "Ac": 2.13, "Sn": 1.72, "S": -1.28}, "mean_basin_volumes_Å3": {"Mg": 5.7, "Ac": 24.1, "Sn": 14.2, "S": 28.6}}, "structure": {"cell": {"a": 6.738, "b": 7.315, "c": 11.829, "beta": 124.62}, "sites": [["Mg", "2a", 0, 0, 0], ["Ac", "4e", 0.2207, 0.0918, 0.7508], ["Sn", "2d", 0.5, 0, 0.5], ["S", "4e", 0.1389, 0.1864, 0.4499], ["S", "4e", 0.2645, 0.6932, 0.4508], ["S", "4e", 0.3532, 0.018, 0.2503]], "relaxed_in": "r²SCAN", "starting_structure": "a calculated one from the Alexandria database"}, "ground_state": {"method": "r²SCAN", "program": "our DFT code", "energy_above_hull_meV_per_atom": 10, "magnetic_order": "none"}, "run_times": {"this_property": ["Our DFT code, r²SCAN single point with Bader charges (20 atoms, 90 k-points): 25 s on 16 vCPUs (Intel Xeon)."]}}